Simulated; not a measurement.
{"formula": "V2Ga5", "space_group": "P4/mbm", "property": "plasma frequency and Fermi velocity", "method": {"name": "r²SCAN", "program": "The DFT code and BoltzTraP2 26.3.1", "known_error": "In our tests on 28 metals, its plasma frequencies missed the measured ones by 13% in the median and were mostly too high, most of all in the magnets Fe and FeSn, at 1.7 and 2.6 times the measured."}, "notes": ["BoltzTraP2 interpolated the bands from 343 irreducible k-points. The sums over the Fermi surface are at 300 K, without spin–orbit coupling. The plasma frequency is Drude's, unscreened. All electrons are taken to have one mean free path λ, which isn't calculated. Correlations that make electrons heavier are left out.", "These are the figures of the magnetic order that is given, and can change much with that order."], "caution": "The crystal's structure or ground state is in some doubt; see the notes after the results.", "values": {"plasma_frequency_eV": 1.64, "rms_fermi_velocity_1e5_m_per_s": 2.85, "resistivity_times_mean_free_path_1e-16_ohm_m2": 57.9, "lowest_plasma_frequency_eV": 1.16, "highest_plasma_frequency_eV": 1.83, "resistivity_times_mean_free_path_along_best_axis_1e-16_ohm_m2": 48.6, "resistivity_times_mean_free_path_along_worst_axis_1e-16_ohm_m2": 93.7}, "structure": {"cell": {"a": 8.952, "c": 2.699}, "sites": [["V", "4g", 0.1797, 0.6797, 0], ["Ga", "2c", 0, 0.5, 0.5], ["Ga", "8j", 0.06, 0.2038, 0.5]], "relaxed_in": "r²SCAN", "starting_structure": "a measured one from the Crystallography Open Database"}, "ground_state": {"method": "r²SCAN", "program": "dft", "energy_above_hull_meV_per_atom": 0, "magnetic_order": "antiferromagnetic"}, "notes_on_the_results": {"notes": ["The plasma frequency is 1.83 eV in the ab plane and 1.16 along c, with a root mean square of 1.64.", "The resistivity times λ is 48.6 × 10⁻¹⁶ Ω m² in the ab plane and 93.7 along c, with a harmonic mean of 57.9.", "The remaining notes are on the crystal's structure and ground state.", "Only some starts reach its moments, and DFT often gives such a metal moments that the real one lacks, so this one's may not be real."]}, "run_times": {"this_property": ["r²SCAN single point with band energies, 7 runs (28 atoms, 192 k-points, spin-polarised): from 40 s (bands at 30 k-points) to 3.2 min (bands at 320 k-points) on 16 vCPUs (AMD EPYC), summing to 13 min.", "BoltzTraP2, band interpolation and Boltzmann transport, 4 runs (28 atoms, 16 bands): from 3 s (30 irreducible k-points) to 4 s (343 irreducible k-points) on 4 vCPUs (AMD EPYC), summing to 14 s.", "Together these used 3.6 vCPU-hours."]}}